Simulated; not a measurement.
{"formula": "Au5Al2", "space_group": "C2/c", "property": "relaxed structure and formation energy", "method": {"name": "r²SCAN", "program": "our DFT code", "known_error": "On alloys and other crystals with few anions or none in our tests, it missed measured formation enthalpies by 0.05 eV per atom and volumes by 1.5% on average. Its competing phases and elements may have used any of our builds. Put on one zero, their energies agreed within 0.13 meV per atom in nine of ten, but about one magnetic run in fifty ended in another state."}, "notes": ["A learned potential took the relaxation's first steps, and DFT finished it. No distortion of lower symmetry was looked for, except any that an order of spins or orbitals brings, so the crystal may be unstable against one.", "The values with spin–orbit coupling rest on a further run, with no atom moved. All the others leave it out. In our tests on six compounds, our DFT code and VASP differed by 0.01 eV per atom on average in the coupling's effect on the formation energy.", "The hull is built from a list of measured and predicted phases of these elements, in the same method. Most of those were relaxed by a learned potential and then loosely by DFT, which in a few left the potential's cell as it was.", "In our tests the cohesive energies of 22 transition metals missed by 0.4 eV per atom on average, and a compound carries its elements' errors in proportion.", "The states at the Fermi level are averaged over about 0.1 eV.", "A label such as Au1 counts that element's sites, in the structure's order.", "The formation energy is relative to fcc Au and fcc Al.", "Our list of phases has no other structure of this formula, so none was compared."], "values": {"formation_energy_eV_per_atom": -0.271, "energy_above_hull_meV_per_atom": 14, "cohesive_energy_eV_per_atom": 3.74, "band_gap_eV": 0.0, "states_at_fermi_level_per_eV_per_atom": 0.25, "unenhanced_sommerfeld_coefficient_mJ_per_K2_per_mol_of_atoms": 0.6, "density_g_per_cm3": 14.32, "volume_Å3_per_atom": 17.21, "magnetic_order": "none", "formation_energy_with_spin_orbit_eV_per_atom": -0.283, "band_gap_with_spin_orbit_eV": 0.0, "states_at_fermi_level_with_spin_orbit_per_eV_per_atom": 0.26, "dimensions_of_bonding": 3, "is_polar": false, "nearest_neighbours_Å": {"Au–Al": 2.61}, "neighbours": {"Au1": "4 Al (2 at 2.65 and 2 at 2.85 Å) and 8 Au at 2.85 to 3.14 Å [distorted cuboctahedron]", "Au2": "3 Al (2 at 2.62 and 1 at 2.75 Å) and 8 Au at 2.80 to 3.36 Å", "Au3": "4 Al at 2.61 to 2.85 Å and 8 Au at 2.80 to 3.36 Å", "Al": "9 Au at 2.61 to 2.85 Å"}, "lowest_mixture_of_other_formulas": [{"formula": "Au8Al3", "space_group": "R-3c", "share_of_atoms": 0.857, "formation_energy_eV_per_atom": -0.274, "structure_is_from": "the Materials Project"}, {"formula": "Au7Al4", "space_group": "P2_1/m", "share_of_atoms": 0.143, "formation_energy_eV_per_atom": -0.349, "structure_is_from": "our own calculations"}], "energy_above_that_mixture_meV_per_atom": 14}, "measured": ["Measured on Au5Al2 (orthorhombic): band gap 0 eV (metallic, no gap).", "Measured on Au5Al2 (orthorhombic): density 14.9 g/cm³."], "structure": {"cell": {"a": 13.535, "b": 6.403, "c": 6.2, "beta": 116.23}, "sites": [["Au", "4e", 0, 0.0396, 0.25], ["Au", "8f", 0.0862, 0.3421, 0.6387], ["Au", "8f", 0.2343, 0.0179, 0.4707], ["Al", "8f", 0.1249, 0.2621, 0.1046]], "relaxed_in": "r²SCAN", "before_relaxation": {"source": "a calculated one from the Alexandria database", "space_group": "C2/c", "cell": {"a": 13.743, "b": 6.469, "c": 6.195, "beta": 116.18}, "sites": [["Au", "4e", 0, 0.0326, 0.25], ["Au", "8f", 0.0877, 0.3411, 0.6285], ["Au", "8f", 0.2329, 0.0175, 0.4751], ["Al", "8f", 0.1235, 0.264, 0.1038]]}}, "notes_on_the_results": {"notes": ["The relaxed crystal is itself among the listed phases, one from Alexandria.", "No lower state came from starting with parallel spins."]}, "run_times": {"relaxation_and_ground_state": ["Our DFT code, r²SCAN single point, 2 runs (14 atoms): 12 s (128 k-points, light settings) and 24 s (48 k-points, spin-polarised) on 4 vCPUs (AMD EPYC).", "Our DFT code, r²SCAN single point, 3 runs (14 atoms): from 10 s (128 k-points, spin-polarised, light settings) to 19 s (384 k-points) on 16 vCPUs (AMD EPYC), summing to 40 s.", "Our DFT code, r²SCAN relaxation, 2 runs (14 atoms): 23 s (180 k-points, 8 steps) and 36 s (384 k-points, 6 steps) on 16 vCPUs (AMD EPYC).", "Our DFT code, r²SCAN single point with band energies (14 atoms, 200 k-points, bands at 261 k-points): 23 s on 16 vCPUs (AMD EPYC).", "Our DFT code, r²SCAN single point with density of states (14 atoms, 75 k-points, 600-point k-mesh for the density of states): 11 s on 16 vCPUs (AMD EPYC).", "Our DFT code, r²SCAN+SOC single point with density of states (14 atoms, 75 k-points, 600-point k-mesh for the density of states): 50 s on 16 vCPUs (AMD EPYC).", "Together these used 51 vCPU-minutes."]}}